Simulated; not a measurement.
{"formula": "Mg2PtGa", "space_group": "P6_3/mmc", "property": "relaxed structure and formation energy", "method": {"name": "r²SCAN", "program": "dft", "known_error": "On alloys and other crystals with few anions or none in our tests, it missed measured formation enthalpies by 0.05 eV per atom and volumes by 1.5% on average. Its competing phases and elements may have used one too. Put on one zero, their energies agreed within 0.13 meV per atom in nine of ten, but about one magnetic run in fifty ended in another state."}, "notes": ["A learned potential took the relaxation's first steps, and DFT finished it. No distortion of lower symmetry was looked for, except any that an order of spins or orbitals brings, so the crystal may be unstable against one.", "The values with spin–orbit coupling rest on a further run, with no atom moved. All the others leave it out.", "The hull is built from a list of measured and predicted phases of these elements, in the same method. Most of those were relaxed by a learned potential and then loosely by DFT, which in a few left the potential's cell as it was.", "In our tests the cohesive energies of 22 transition metals missed by 0.4 eV per atom on average, and a compound carries its elements' errors in proportion.", "The states at the Fermi level are averaged over about 0.1 eV.", "The formation energy is relative to hcp Mg, fcc Pt and α-Ga.", "Our list of phases has no other structure of this formula, so none was compared."], "structure": {"cell": {"a": 4.357, "c": 8.615}, "sites": [["Mg", "4f", "1/3", "2/3", 0.583], ["Pt", "2c", "1/3", "2/3", 0.25], ["Ga", "2b", 0, 0, 0.25]], "relaxed_in": "r²SCAN", "before_relaxation": {"source": "a calculated one from the Open Quantum Materials Database", "space_group": "P6_3/mmc", "cell": {"a": 4.406, "c": 8.592}, "sites": [["Mg", "4f", "1/3", "2/3", 0.5817], ["Pt", "2c", "1/3", "2/3", 0.25], ["Ga", "2b", 0, 0, 0.25]]}}, "values": {"formation_energy_eV_per_atom": -0.709, "energy_above_hull_meV_per_atom": 0, "cohesive_energy_eV_per_atom": 3.69, "band_gap_eV": 0.0, "states_at_fermi_level_per_eV_per_atom": 0.26, "unenhanced_sommerfeld_coefficient_mJ_per_K2_per_mol_of_atoms": 0.62, "density_g_per_cm3": 7.35, "volume_Å3_per_atom": 17.7, "magnetic_order": "none", "formation_energy_with_spin_orbit_eV_per_atom": -0.699, "band_gap_with_spin_orbit_eV": 0.0, "states_at_fermi_level_with_spin_orbit_per_eV_per_atom": 0.26, "dimensions_of_bonding": 3, "is_polar": false, "nearest_neighbours_Å": {"Pt–Ga": 2.52, "Mg–Pt": 2.87}, "neighbours": {"Mg": "4 Pt (1 at 2.87 and 3 at 2.90 Å), 4 Mg (1 at 2.88 and 3 at 2.89 Å) and 3 Ga at 2.90 Å", "Pt": "3 Ga at 2.52 Å and 8 Mg (2 at 2.87 and 6 at 2.90 Å)", "Ga": "3 Pt at 2.52 Å and 6 Mg at 2.90 Å"}, "lowest_mixture_of_other_formulas": [{"formula": "Mg3Pt2Ga4", "space_group": "C2/m", "share_of_atoms": 0.375, "formation_energy_eV_per_atom": -0.591, "structure_is_from": "Alexandria"}, {"formula": "Mg3Pt", "space_group": "P6_3cm", "share_of_atoms": 0.333, "formation_energy_eV_per_atom": -0.62, "structure_is_from": "the Materials Project"}, {"formula": "Mg3Pt2Ga2", "space_group": "Pbcm", "share_of_atoms": 0.292, "formation_energy_eV_per_atom": -0.696, "structure_is_by_analogy": true}], "energy_above_that_mixture_meV_per_atom": -77}, "notes_on_the_results": {"notes": ["The relaxed crystal is itself among the listed phases, one from OQMD.", "No moments survive from a start with parallel spins."]}, "run_times": {"relaxation_and_ground_state": ["The learned potential PET-MAD, first guess at the structure, which DFT may not use (8 atoms): 10 s on 4 vCPUs (AMD EPYC).", "r²SCAN single point, 4 runs (8 atoms): from 6 s (256 k-points, light settings) to 14 s (726 k-points) on 4 vCPUs (AMD EPYC), summing to 40 s.", "r²SCAN relaxation (8 atoms, 405 k-points, 6 steps): 27 s on 4 vCPUs (AMD EPYC).", "r²SCAN relaxation (8 atoms, 726 k-points, 6 steps): 10 s on 16 vCPUs (AMD EPYC).", "r²SCAN single point with band energies (8 atoms, 405 k-points, bands at 147 k-points): 21 s on 4 vCPUs (AMD EPYC).", "r²SCAN single point with density of states (8 atoms, 196 k-points, 1,568-point k-mesh for the density of states): 15 s on 4 vCPUs (AMD EPYC).", "r²SCAN+SOC single point with density of states (8 atoms, 196 k-points, 1,568-point k-mesh for the density of states): 17 s on 16 vCPUs (AMD EPYC).", "Together these used 15 vCPU-minutes."]}}